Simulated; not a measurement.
{"formula": "Bi2Si3O9", "space_group": "P6_3/m", "property": "point defect", "of": {"defect": "Pb on Bi's site"}, "method": {"name": "DD-RSH-CAM supercell at one k-point, with the atoms held where r²SCAN left them after a search in PBEsol, and corrected for its size", "program": "VASP 6.6.1, with our DFT code for the band gap and the permittivities, and pydefect 0.10.1 for the correction", "known_error": "Four deep acceptors' levels were 0.4 to 1.2 eV deeper than measured."}, "notes": ["Charges from +1 to −1 were calculated, in a supercell of 84 atoms whose images lie 9.5 Å apart. There, at one mean-value k-point, away from Γ, VASP relaxed eight defect structures with PBEsol, and then, with r²SCAN, the best at each charge that the defect held. A relaxation stops, often at its first step in the second functional, once it is predicted to gain under 4 meV more in the first or 8 meV in the second, and that gain is counted. One that runs out of steps may have up to 50 meV left. The size correction (after Kumagai and Oba) uses a static permittivity of 7.3 to 11.1 by axis.", "VASP then ran DD-RSH-CAM on four of the defect's structures and on the perfect cell, with the atoms held. Those are the states that were stable in r²SCAN or might become so, and the hybrid hasn't tested any other charge. The valence-band top is the perfect cell's highest level, moved by r²SCAN's step from its k-point to the true top, and the gap of 6.6 eV is DD-RSH-CAM's by our DFT code. These values leave out spin–orbit coupling, which narrows the ground state's gap by 0.31 eV. DD-RSH-CAM's share of exact exchange falls from 100% at short range to 30% at long range, which is the inverse of the crystal's electronic permittivity, and is half way between at 0.4 Å.", "Spin–orbit coupling is left out, and could move a level in the 6p shell of Pb by half an eV or more, though hardly one in its 6s shell.", "Only the nearest neighbours are listed, so longer bonds may be left out.", "In our tests on nine oxides of Zn, Cd or main-group metals, DD-RSH-CAM's gap was always wider than the measured one, by 0.7 eV on average. So this gap may be too wide, and levels may lie nearer one edge or both than is given.", "The remaining notes are on the crystal's structure and ground state.", "With spin–orbit coupling a gap in r²SCAN is usually too narrow, so it needn't be nearer the real one than the gap without."], "caution": "Some of these results are doubtful; see the notes after them.", "values": {"host_band_gap_eV": 6.63, "stable_charges": [1, 0, -1], "transition_levels": [{"charges": "+1/0", "above_valence_band_eV": 1.45, "below_conduction_band_eV": 5.19}, {"charges": "0/-1", "above_valence_band_eV": 1.95, "below_conduction_band_eV": 4.68}]}, "structure": {"cell": {"a": 6.844, "c": 9.51}, "sites": [["Bi", "4f", "1/3", "2/3", 0.0252], ["Si", "6h", 0.2793, 0.0653, 0.25], ["O", "6h", 0.0565, 0.8102, 0.25], ["O", "12i", 0.0787, 0.6632, 0.6086]], "relaxed_in": "r²SCAN", "starting_structure": "a calculated one from the Materials Project"}, "ground_state": {"method": "r²SCAN", "program": "our DFT code", "energy_above_hull_meV_per_atom": 3, "magnetic_order": "none"}, "notes_on_the_results": {"notes": ["As the Fermi level rises through the gap, the defect's charge goes from +1 to 0, then −1. (+1/0) lies 1.45 eV above the valence-band top and 5.19 eV below the conduction-band bottom. (0/−1) lies 1.95 eV above the valence-band top and 4.68 eV below the conduction-band bottom.", "Counting from the valence-band top, the study from r²SCAN's energies, in HSE06's gap of 5.1 eV, has (+1/0) unsettled at 0.53 eV; (0/−1) at 1.39 eV. That puts (0/−1) 3.70 eV below HSE06's conduction-band bottom. That study's energy at a charge of 0 isn't plain r²SCAN's, whose self-interaction tends to spread a carrier. The trapped hole's energy is taken from its orbital, as calculated in the same structure without that carrier.", "At a charge of −1, it has 6 O at 2.34 to 2.75 Å, where Bi had 6 O at 2.15 to 2.70 Å. At a charge of 0, with one unpaired electron and 39% of the atoms' spin on one Pb, it has 6 O at 2.19 to 2.66 Å, where Bi had 6 O at 2.15 to 2.70 Å. At a charge of +1, it has 6 O at 2.13 to 2.47 Å, where Bi had 3 O at 2.15 Å.", "At a charge of +1, DD-RSH-CAM leaves a force of 1.1 eV/Å, net of any in the perfect cell, on an atom, so that state might gain up to some tenths of an eV by relaxing. With self-interaction taken out, the study in r²SCAN traps a hole 1.39 eV from the valence-band top, at a charge of 0. Methods can differ by half an eV or more on such a carrier, even on one structure.", "The remaining notes are on the crystal's structure and ground state.", "Without spin–orbit coupling, a wide gap in r²SCAN of an oxide of Bi is typically within about 10% of the measured edge of absorption."]}, "run_times": {"this_property": ["Our DFT code, r²SCAN DFPT permittivity and Born charges with their ground state (28 atoms, 48 k-points, further k-points of its own for the field's response): 19 s on 16 vCPUs (AMD EPYC).", "Our DFT code, RPA@r²SCAN dielectric matrix at one q-point with its ground state (28 atoms, 4 k-points, 1,609 empty bands, 150 eV screening cutoff): 52 s on 16 vCPUs (AMD EPYC).", "Our DFT code, DD-RSH-CAM single point (28 atoms, 18 k-points): 55 s on 16 vCPUs (AMD EPYC).", "Our DFT code, r²SCAN single point (28 atoms, 48 k-points): 11 s on 4 vCPUs (AMD EPYC).", "Our DFT code, r²SCAN single point (28 atoms, 144 k-points): 8 s on 16 vCPUs (AMD EPYC).", "Our DFT code, HSE06 single point (28 atoms, 18 k-points): 41 s on 16 vCPUs (AMD EPYC).", "Our DFT code, r²SCAN single point with band energies (28 atoms, 75 k-points, bands at 4 k-points): 20 s on 4 vCPUs (AMD EPYC).", "Our DFT code, r²SCAN DFPT Γ-point phonons, permittivity and Born charges with their ground state (28 atoms, 48 k-points, further k-points of its own for the field's response): 85 s on 16 vCPUs (Intel Xeon).", "pydefect, finite-size charge corrections, 16 runs: 2 to 3 s each on 4 vCPUs, summing to 37 s.", "Its runs, timed or not, include those on the perfect crystal, and the semilocal search for the defect's structures."]}}